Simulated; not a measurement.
{"formula": "Cs5PtBi2", "space_group": "R-3m", "property": "plasma frequency and Fermi velocity", "method": {"name": "r²SCAN+rVV10", "program": "The DFT code and BoltzTraP2 26.3.1", "known_error": "In our tests on 28 metals, its plasma frequencies missed the measured ones by 13% in the median and were mostly too high, most of all in the magnets Fe and FeSn, at 1.7 and 2.6 times the measured."}, "notes": ["BoltzTraP2 interpolated the bands from 713 irreducible k-points. The sums over the Fermi surface are at 300 K, without spin–orbit coupling. The plasma frequency is Drude's, unscreened. All electrons are taken to have one mean free path λ, which isn't calculated. Correlations that make electrons heavier are left out.", "These are the figures of the magnetic order that is given, and can change much with that order.", "The remaining notes are on the crystal's structure and ground state.", "The ground state's two gaps alone don't show whether spin–orbit coupling has inverted the bands.", "r²SCAN+rVV10 can give a metal moments that are too large, or that the real one lacks, and can choose the wrong order."], "caution": "The crystal's structure or ground state is in some doubt; see the notes after the results.", "structure": {"cell": {"a": 6.403, "c": 30.063}, "sites": [["Cs", "3a", 0, 0, 0], ["Cs", "6c", 0, 0, 0.1441], ["Cs", "6c", 0, 0, 0.2807], ["Pt", "3b", 0, 0, 0.5], ["Bi", "6c", 0, 0, 0.4115]], "relaxed_in": "r²SCAN+rVV10", "starting_structure": "a calculated one from the Alexandria database"}, "values": {"plasma_frequency_eV": 0.42, "rms_fermi_velocity_1e5_m_per_s": 0.89, "resistivity_times_mean_free_path_1e-16_ohm_m2": 255, "lowest_plasma_frequency_eV": 0.28, "highest_plasma_frequency_eV": 0.48, "resistivity_times_mean_free_path_along_best_axis_1e-16_ohm_m2": 204, "resistivity_times_mean_free_path_along_worst_axis_1e-16_ohm_m2": 508}, "ground_state": {"method": "r²SCAN+rVV10", "program": "dft", "energy_above_hull_meV_per_atom": 34, "magnetic_order": "antiferromagnetic", "kind_of_order_is_decided_in_this_method": false}, "notes_on_the_results": {"notes": ["The plasma frequency is 0.48 eV in the ab plane and 0.28 along c, with a root mean square of 0.42. On their own k-mesh, these sums have 0.38 states per eV and atom at the Fermi level.", "The resistivity times λ is 204 × 10⁻¹⁶ Ω m² in the ab plane and 508 along c, with a harmonic mean of 255.", "The remaining notes are on the crystal's structure and ground state.", "The magnetic order is undecided, since the lowest states are too close to rank with confidence."]}, "run_times": {"this_property": ["r²SCAN+rVV10 single point with band energies, 9 runs (16 atoms, 128 k-points, spin-polarised): from 32 s (bands at 16 k-points) to 5.9 min (bands at 713 k-points) on 16 vCPUs (Intel Xeon), summing to 23 min.", "BoltzTraP2, band interpolation and Boltzmann transport, 5 runs (16 atoms, 8 bands): from 2 s (16 irreducible k-points) to 4 s (713 irreducible k-points) on 4 vCPUs (AMD EPYC), summing to 14 s.", "Together these used 6.1 vCPU-hours."]}}